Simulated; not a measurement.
{"material": "amorphous HfO₂", "defect": "Pb in place of Hf", "method": "These results are calculated by density functional theory, in the hybrid HSE06 unless a key names another functional. The film is modelled by 6 periodic cells, with no surface, which were chosen from 12 for a low energy and a wide gap. First the learned potential PET-MAD-S 1.6 quenched them from the melt at about 70 K/ps, with springs to keep hot anions from pairing. r²SCAN then aged each by keeping whichever of over 100 local disturbances lowered it, and r²SCAN+rVV10 relaxed it to zero stress. Plain r²SCAN then relaxed its atoms once more. Each site is a random Hf atom of a cell. The film only relaxes about the defect, and isn't melted or annealed with it, so an impurity that was there during growth may be bonded otherwise. Our plane-wave PAW DFT code relaxed each charge at fixed volume and spin, first in r²SCAN (500 eV) from distorted starts and from the neighbouring charges' structures, and then in HSE06 (450 eV) from the best of those, at Γ. Spin–orbit coupling and zero-point motion are left out. Charged cells have Kumagai and Oba's correction, and vertical levels that of Gake et al., both in our own code, with the film's dielectric constants from perturbation theory in r²SCAN, at Γ in one to three of its cells.", "known_error": "In our tests, mostly on vacancies, H and main-group guests in oxides and nitrides, a site's thermodynamic level in HSE06 moved by 0.05 eV in VASP at the same structures (root mean square), by 0.2 in a cell four times as large, and by 0.2 with 60% more starts, which moved a mean of six sites by 0.1. Most hardly moved, and a few by 1 eV or more. Those starts moved HSE06's vertical levels by 0.4 eV, and formation energies in both HSE06 and r²SCAN by 0.2, apart from two sites in Si₃N₄. Where we compared them, HSE06's gaps of such cells lay from about 1.5 eV under measured ones (SiO₂ and AlN) to about 1 over (Nb₂O₅), so whether a level near an edge is in a real film's gap isn't settled.", "check_against_measurements": "In HSE06, eleven vertical levels in amorphous oxides were 0.9 eV from measured absorption, photoemission and detrapping energies (root mean square), which misses our bar of 0.6, though an absorption also has the attraction that these leave out. The error in a change was 1.2 eV, against 2.1 for predicting none. HSE06's thermodynamic levels in two silicate glasses failed against redox potentials in melts: under 80% of pairs were in order, and changes were worse than predicting none. A melt compensates each charge and these cells don't, and the errors follow the defect's charge, by about 1 eV for each unit.", "definitions": "A level is the Fermi level at which two relaxed charges are equal in energy, whatever barrier lies between them. A vertical level keeps the atoms of its first charge, and has no attraction between electron and hole. Each method's edges are its own highest filled and lowest empty levels of the same cell with nothing added. They can be tail states, and they and the film's own traps can lie on the miscoordinated atoms that a fast quench leaves. U is the level at which a charge gains an electron less that at which it loses one. It is given only at sites where every carrier is on or beside the defect, and the spin on the Pb changes in both steps with no bond between anions made or broken, so its mean needn't be the difference of the mean levels. A carrier counts as spread if under about half of it lies in a sphere of 15 atoms' volume. So small a cell can't hold a shallow, hydrogen-like state. A state with no unpaired electron is spin-restricted. Each method has its own state of each charge, which is the lowest that it found, except that one with a spread carrier has to be 0.7 eV lower to count, and one with a carrier trapped elsewhere 0.5 eV. Charges that weren't tried can be lower, as the film itself can trap further carriers. A bond is any contact within 0.45 Å of the covalent radii's sum that no third atom bridges at over 80°. Formation energies have the Fermi level at the method's own valence edge, and exchange atoms with fcc Pb and hcp Hf. They leave out what the glass itself gained, where undoing the defect shows a gain. If the Pb held all the change, its formal valence would be the charge plus 4. An atom's spin or share is that in its Voronoi cell.", "charges_tried": ["+1", "0", "−1", "−2"], "site": "4 of 6", "place_angstrom": [5.09, 0.73, 1.25], "bonds_of_the_Hf_that_was_there_in_r2scan": "O at 2.04, O at 2.09, O at 2.09, O at 2.10, O at 2.10, O at 2.17, O at 2.60 Å", "the_host_cells_atoms_by_number_of_bonds_in_r2scan": {"Hf": {"5": 1, "6": 12, "7": 23}, "O": {"2": 1, "3": 48, "4": 23}}, "structure_before_relaxing_made_from_the_r2scan_host": {"lattice_angstrom": [[10.731, 0.354, -0.204], [0.352, 11.184, -0.263], [-0.196, -0.263, 11.079]], "positions_angstrom": {"Hf1": [8.15, 4.39, 10.36], "Hf2": [6.52, 8.17, 0.96], "Hf3": [5.05, 9.75, 4.28], "Hf4": [5.68, 4.62, 1.51], "Hf5": [9.13, 2.59, 6.93], "Hf6": [9.93, 0.0, 9.22], "Hf7": [9.82, 0.9, 3.98], "Hf8": [9.76, 9.43, 1.29], "Hf9": [4.0, 7.22, 2.78], "Hf10": [4.37, 0.43, 7.4], "Hf11": [1.1, 4.89, 3.71], "Hf12": [6.21, 9.71, 9.57], "Hf13": [2.88, 9.16, 7.96], "Hf14": [6.88, 1.65, 9.15], "Hf15": [8.8, 4.62, 2.67], "Hf16": [0.75, 5.02, 8.54], "Hf17": [2.84, 2.95, 1.49], "Hf18": [4.22, 3.53, 9.6], "Hf19": [8.93, 1.56, 1.19], "Hf20": [7.72, 10.66, 6.11], "Hf21": [0.79, 6.07, 0.69], "Hf22": [3.02, 6.62, 5.92], "Hf23": [1.5, 8.84, 3.81], "Hf24": [3.48, 6.77, 10.52], "Hf25": [1.32, 0.41, 6.57], "Hf26": [8.81, 7.66, 9.38], "Hf27": [3.44, 3.35, 5.3], "Hf28": [8.58, 8.11, 4.08], "Hf29": [6.67, 1.88, 3.67], "Hf30": [6.2, 4.93, 4.94], "Hf31": [9.03, 5.56, 6.01], "Hf32": [1.25, 0.03, 1.23], "Hf33": [10.7, 8.42, 6.75], "Hf34": [1.67, 1.64, 9.66], "Hf35": [5.88, 6.75, 8.15], "O36": [5.63, 9.95, 0.49], "O37": [5.1, 6.67, 1.01], "O38": [7.47, 6.11, 9.5], "O39": [10.81, 1.42, 2.28], "O40": [2.19, 3.48, 8.79], "O41": [7.95, 0.95, 5.09], "O42": [9.07, 11.05, 2.36], "O43": [10.54, 1.93, 5.62], "O44": [8.76, 2.49, 3.21], "O45": [7.03, 6.04, 6.59], "O46": [2.13, 6.72, 3.82], "O47": [0.91, 9.97, 7.49], "O48": [4.83, 2.74, 2.04], "O49": [7.5, 5.55, 1.09], "O50": [7.88, 6.13, 4.14], "O51": [3.53, 10.28, 5.97], "O52": [2.49, 0.38, 8.3], "O53": [5.38, 7.78, 9.98], "O54": [5.5, 0.1, 5.78], "O55": [1.67, 4.58, 1.75], "O56": [1.22, 2.21, 0.44], "O57": [6.34, -0.13, 8.14], "O58": [2.55, 7.16, 1.2], "O59": [5.06, 2.26, 8.2], "O60": [8.18, 8.28, 2.1], "O61": [4.12, 7.58, 7.42], "O62": [6.98, 1.55, 1.65], "O63": [10.22, 4.3, 7.11], "O64": [2.44, 3.2, 3.6], "O65": [2.91, 1.73, 6.24], "O66": [9.73, 9.28, 8.5], "O67": [1.78, 5.71, 10.11], "O68": [10.23, 11.03, 0.0], "O69": [3.05, 0.75, 1.72], "O70": [9.72, 6.76, 7.74], "O71": [7.91, 3.78, 5.74], "O72": [10.1, 5.19, 10.02], "O73": [3.5, 1.85, 10.62], "O74": [8.49, 0.78, 7.7], "O75": [9.36, 9.54, 5.64], "O76": [4.84, 5.41, 3.28], "O77": [4.58, 10.01, 8.48], "O78": [1.73, 8.3, 5.84], "O79": [1.09, 10.66, 4.57], "O80": [3.34, 9.27, 3.18], "O81": [6.86, 3.97, 3.11], "O82": [3.91, 4.5, 0.41], "O83": [5.89, 0.49, 10.49], "O84": [5.64, 8.46, 2.71], "O85": [1.08, 9.51, 1.84], "O86": [5.39, 2.95, 4.89], "O87": [10.1, 4.61, 4.29], "O88": [6.19, 3.38, 10.49], "O89": [7.15, 8.39, 8.21], "O90": [10.33, 7.99, -0.09], "O91": [2.65, 8.36, 9.71], "O92": [4.42, 7.64, 4.81], "O93": [6.98, 9.12, 4.89], "O94": [10.78, 1.75, 8.21], "O95": [1.06, -0.29, 10.27], "O96": [4.49, 5.06, 6.08], "O97": [8.91, 12.51, 9.95], "O98": [8.02, 9.16, -0.31], "O99": [4.52, 5.47, 9.13], "O100": [-0.42, 8.39, 3.39], "O101": [1.52, 6.6, 7.56], "O102": [5.43, 0.21, 3.24], "O103": [2.0, 4.79, 5.6], "O104": [8.94, 3.34, 11.97], "O105": [10.29, 6.02, 2.15], "O106": [8.04, 3.32, 8.59], "O107": [10.03, 7.14, 5.25], "Pb108": [5.09, 0.73, 1.25]}}, "gap_in_hse06_ev": 5.55, "gap_in_r2scan_ev": 4.42, "levels": [{"charges": "+1/0", "above_valence_edge_in_hse06_ev": 0.82, "below_conduction_edge_in_hse06_ev": 4.73, "above_valence_edge_in_r2scan_ev": 0.22, "notes_on_hse06": ["Here the spin changes on the atoms beside the Pb, and hardly on the Pb itself."]}, {"charges": "0/−1", "above_valence_edge_in_hse06_ev": 3.02, "below_conduction_edge_in_hse06_ev": 2.53, "above_valence_edge_in_r2scan_ev": 2.1}, {"charges": "−1/−2", "above_valence_edge_in_hse06_ev": 1.8, "below_conduction_edge_in_hse06_ev": 3.75, "above_valence_edge_in_r2scan_ev": 0.9}, {"charges": "0/−2", "above_valence_edge_in_hse06_ev": 2.41, "below_conduction_edge_in_hse06_ev": 3.14, "above_valence_edge_in_r2scan_ev": 1.5}], "vertical_levels": [{"from_charge": "+1", "to_charge": "0", "above_valence_edge_in_hse06_ev": 2.8, "below_conduction_edge_in_hse06_ev": 2.75}, {"from_charge": "0", "to_charge": "−1", "above_valence_edge_in_hse06_ev": 4.77, "below_conduction_edge_in_hse06_ev": 0.78}, {"from_charge": "−1", "to_charge": "0", "above_valence_edge_in_hse06_ev": 1.45, "below_conduction_edge_in_hse06_ev": 4.1}, {"from_charge": "−1", "to_charge": "−2", "above_valence_edge_in_hse06_ev": 3.57, "below_conduction_edge_in_hse06_ev": 1.98}, {"from_charge": "−2", "to_charge": "−1", "above_valence_edge_in_hse06_ev": 0.41, "below_conduction_edge_in_hse06_ev": 5.14}], "u_by_charge_in_hse06_ev": {"−1": -1.22}, "states_in_hse06": [{"charge": "+1", "unpaired_electrons": 1, "carriers": "on or beside the defect", "lowest_of_the_charges_tried_at_fermi_levels": "below 0.82 eV", "formation_energy_in_r2scan_ev": 8.65, "correction_included_in_hse06_ev": 0.01, "bonds_of_the_added_Pb": "O at 2.08, O at 2.10, O at 2.12, O at 2.12, O at 2.20, O at 2.29 Å", "atoms_with_most_spin": [{"atom": "O62", "spin": 0.58, "from_the_added_atom_angstrom": 2.3, "bonds": "Hf at 2.09, Hf at 2.12, Pb at 2.29 Å"}, {"atom": "O42", "spin": 0.37, "from_the_added_atom_angstrom": 3.5, "bonds": "Hf at 2.16, Hf at 2.17, Hf at 2.20 Å"}], "other_minima": [{"uncorrected_energy_over_this_in_hse06_ev": 0.18, "unpaired_electrons": 1}, {"uncorrected_energy_over_this_in_hse06_ev": 0.47, "unpaired_electrons": 1}], "unpaired_electrons_tried_in_either_method": [1], "starts": {"HSE06": 4, "r²SCAN": 15}, "largest_force_ev_per_angstrom": 0.035, "relaxed_positions_of_atoms_that_moved_over_0.15_angstrom": {"Hf7": [9.78, 0.65, 4.0], "Hf19": [9.2, 1.68, 1.19], "Hf32": [1.29, -0.16, 1.16], "O36": [5.58, 9.79, 0.46], "O39": [10.86, 1.12, 2.33], "O42": [8.79, 11.21, 2.1], "O43": [10.45, 1.75, 5.61], "O55": [1.53, 4.45, 1.67], "O56": [1.11, 2.03, 0.51], "O62": [7.16, 1.55, 1.66], "O73": [3.36, 1.92, 10.61], "O85": [1.05, 9.27, 1.74], "O100": [-0.64, 9.11, 3.53], "O102": [5.5, 0.22, 3.4], "O105": [10.36, 6.18, 2.22], "Pb108": [5.1, 0.58, 1.37]}}, {"charge": "0", "unpaired_electrons": 0, "lowest_of_the_charges_tried_at_fermi_levels": "above 0.82 eV and below 2.41 eV", "formation_energy_in_r2scan_ev": 8.87, "bonds_of_the_added_Pb": "O at 2.09, O at 2.12, O at 2.13, O at 2.13, O at 2.17, O at 2.22 Å", "unpaired_electrons_tried_in_either_method": [0], "starts": {"HSE06": 1, "r²SCAN": 13}, "largest_force_ev_per_angstrom": 0.029}, {"charge": "−1", "unpaired_electrons": 1, "carriers": "on or beside the defect", "formation_energy_in_r2scan_ev": 10.97, "correction_included_in_hse06_ev": 0.12, "bonds_of_the_added_Pb": "O at 2.12, O at 2.15, O at 2.26, O at 2.26 Å", "atoms_with_most_spin": [{"atom": "Pb108", "spin": 0.33}, {"atom": "O36", "spin": 0.15, "from_the_added_atom_angstrom": 2.1, "bonds": "Hf at 2.07, Hf at 2.10, Pb at 2.12 Å"}, {"atom": "O62", "spin": 0.14, "from_the_added_atom_angstrom": 2.3, "bonds": "Hf at 2.07, Hf at 2.08, Pb at 2.26 Å"}, {"atom": "O69", "spin": 0.13, "from_the_added_atom_angstrom": 2.3, "bonds": "Hf at 1.98, Hf at 2.15, Pb at 2.26 Å"}], "other_minima": [{"uncorrected_energy_over_this_in_hse06_ev": 0.21, "unpaired_electrons": 1}], "unpaired_electrons_tried_in_either_method": [1], "starts": {"HSE06": 2, "r²SCAN": 17}, "largest_force_ev_per_angstrom": 0.043, "relaxed_positions_of_atoms_that_moved_over_0.15_angstrom": {"Hf2": [6.53, 8.0, 0.96], "Hf4": [5.6, 4.67, 1.79], "Hf7": [9.71, 0.9, 3.85], "Hf13": [2.93, 9.31, 7.94], "Hf19": [8.57, 1.51, 1.03], "Hf27": [3.46, 3.04, 4.69], "Hf29": [6.59, 1.97, 3.79], "Hf30": [6.29, 5.01, 5.14], "Hf32": [1.04, 0.1, 1.17], "O36": [5.63, 9.77, 0.38], "O39": [10.51, 1.47, 2.08], "O42": [8.84, 11.08, 2.19], "O43": [10.48, 1.95, 5.47], "O45": [7.28, 6.12, 6.64], "O48": [4.43, 2.94, 2.78], "O49": [7.38, 5.55, 1.17], "O55": [1.94, 4.8, 1.79], "O56": [1.15, 2.39, 0.34], "O58": [2.53, 7.31, 1.13], "O62": [6.67, 1.97, 1.73], "O64": [1.88, 2.98, 3.44], "O65": [2.92, 1.64, 5.96], "O68": [10.09, 10.98, -0.13], "O69": [2.76, 0.82, 1.83], "O76": [4.86, 5.57, 3.46], "O77": [4.56, 10.19, 8.67], "O81": [6.83, 4.04, 3.3], "O82": [4.11, 4.24, 0.5], "O83": [6.75, 0.26, 10.63], "O85": [0.96, 9.6, 1.86], "O86": [5.46, 3.06, 5.18], "O88": [6.31, 3.24, 10.34], "O91": [2.53, 8.37, 9.6], "O94": [10.83, 1.73, 8.03], "O96": [4.84, 5.5, 6.47], "O97": [9.21, 12.78, 9.85], "O98": [8.02, 8.96, -0.29], "O101": [1.59, 6.37, 7.38], "O102": [5.34, 0.27, 3.43], "O103": [2.54, 4.71, 5.25], "O104": [8.77, 3.32, 12.01], "O105": [10.32, 5.89, 2.06], "Pb108": [4.95, 0.57, 1.33]}}, {"charge": "−2", "unpaired_electrons": 0, "carriers": "on or beside the defect", "lowest_of_the_charges_tried_at_fermi_levels": "above 2.41 eV", "formation_energy_in_r2scan_ev": 11.87, "correction_included_in_hse06_ev": 0.35, "bonds_of_the_added_Pb": "O at 2.25, O at 2.25, O at 2.48, Hf at 3.25 Å", "unpaired_electrons_tried_in_either_method": [0, 2], "starts": {"HSE06": 1, "r²SCAN": 33}, "largest_force_ev_per_angstrom": 0.026, "relaxed_positions_of_atoms_that_moved_over_0.15_angstrom": {"Hf2": [6.66, 7.6, 0.95], "Hf4": [5.58, 4.6, 1.82], "Hf7": [9.74, 0.68, 3.8], "Hf8": [9.57, 9.38, 1.31], "Hf12": [6.37, 9.64, 9.5], "Hf13": [2.92, 9.36, 7.74], "Hf14": [7.04, 1.59, 9.15], "Hf15": [8.84, 4.49, 2.78], "Hf16": [0.95, 4.99, 8.55], "Hf18": [4.37, 3.53, 9.63], "Hf19": [8.63, 1.47, 1.04], "Hf21": [0.91, 5.83, 0.67], "Hf22": [3.24, 6.61, 5.92], "Hf24": [3.15, 7.55, 10.61], "Hf25": [1.25, 0.57, 6.49], "Hf26": [8.96, 7.46, 9.49], "Hf27": [3.54, 2.96, 4.65], "Hf28": [8.57, 8.15, 4.24], "Hf30": [6.38, 4.93, 5.13], "Hf31": [9.26, 5.59, 6.01], "Hf32": [1.21, -0.4, 1.16], "Hf33": [10.81, 8.43, 6.9], "Hf34": [1.66, 1.83, 9.63], "Hf35": [5.86, 6.59, 8.03], "O36": [3.15, 9.62, 0.33], "O37": [4.92, 6.49, 1.08], "O38": [7.4, 6.12, 9.72], "O39": [10.61, 1.18, 2.05], "O40": [2.39, 3.53, 8.66], "O41": [7.89, 0.74, 4.91], "O42": [8.68, 11.07, 2.07], "O43": [10.37, 1.84, 5.44], "O45": [7.36, 6.08, 6.69], "O46": [2.11, 6.81, 3.95], "O47": [0.83, 10.11, 7.43], "O48": [4.46, 2.95, 2.75], "O49": [7.37, 5.59, 1.23], "O50": [8.02, 6.1, 4.22], "O53": [5.24, 8.08, 10.39], "O55": [2.2, 4.91, 1.99], "O56": [1.28, 3.34, 0.06], "O58": [2.41, 7.27, 1.24], "O59": [5.17, 2.18, 8.28], "O60": [8.22, 8.08, 2.24], "O61": [4.18, 7.7, 7.5], "O62": [6.69, 1.94, 1.62], "O63": [10.39, 4.29, 7.11], "O64": [1.89, 2.95, 3.45], "O65": [2.94, 1.66, 6.01], "O66": [9.79, 9.19, 8.64], "O67": [1.88, 5.86, 10.1], "O68": [10.19, 10.78, -0.13], "O69": [2.62, 0.93, 1.73], "O70": [9.9, 6.76, 7.78], "O71": [8.08, 3.82, 5.76], "O72": [10.01, 5.33, 9.94], "O75": [9.2, 9.33, 6.01], "O76": [4.96, 5.58, 3.5], "O77": [4.58, 10.13, 8.65], "O78": [1.86, 8.35, 6.02], "O80": [3.2, 9.3, 3.24], "O81": [6.9, 3.97, 3.28], "O82": [4.17, 4.16, 0.48], "O83": [6.87, 0.15, 10.56], "O84": [5.54, 8.57, 2.37], "O85": [0.84, 9.24, 1.98], "O86": [5.52, 3.0, 5.13], "O88": [6.36, 3.22, 10.36], "O89": [7.15, 8.28, 8.31], "O90": [10.32, 7.82, 0.09], "O91": [2.01, 8.3, 9.12], "O92": [4.46, 7.78, 4.76], "O94": [10.88, 1.83, 8.0], "O95": [0.91, 0.08, 10.36], "O96": [4.94, 5.52, 6.43], "O97": [9.27, 12.73, 9.86], "O98": [7.94, 8.91, -0.18], "O99": [4.76, 5.4, 9.18], "O100": [-0.74, 9.07, 3.72], "O101": [1.62, 6.19, 7.21], "O102": [5.14, 0.26, 3.37], "O103": [2.71, 4.66, 5.22], "O105": [10.43, 5.73, 2.1], "O107": [10.21, 7.23, 5.2], "Pb108": [4.61, 0.01, 1.21]}}]}